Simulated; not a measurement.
{"formula": "Li8TaNb7O24", "space_group": "R3", "property": "vacancy", "of": {"defect": "Nb vacancy", "site": ["Nb", "9b", 0.1666, 0.8334, 0.1135], "charge": 0}, "method": {"name": "r²SCAN supercell, relaxed in a fixed cell", "program": "our DFT code", "known_error": "In 25 pure metals the vacancy's energy was 0.3 eV from the measured one on average and up to 1.1 eV off, and five vacancies other than O's in compounds with a gap were 0.2 to 1.1 eV too low; no alloy or metallic compound was checked, and of magnetic compounds only two oxides, whose O vacancies were 0.3 and 0.9 eV too high."}, "notes": ["It is in a supercell of 80 atoms that repeats every 10.3 Å.", "In the compound the chemical potential of Nb is at most its element's, and wherever it is lower, the vacancy costs less by as much.", "Only the neutral defect was calculated, though in a crystal with a gap a charged one may cost less.", "An element's sites are numbered in the order in which the structure lists them.", "The values leave out spin–orbit coupling.", "The remaining notes are on the crystal's structure and ground state.", "In a wide-gap oxide of Ti, V, Nb, Ta, Mo or W, the gap in r²SCAN is typically 0 to 15% below the measured edge of absorption, by our tests."], "caution": "Some of these results are doubtful; see the notes after them.", "values": {"formation_energy_with_its_atom_put_in_its_element_eV": 13.8, "the_same_with_no_atom_moved_eV": 19.62, "element_as": "bcc Nb (space group Im-3m)", "change_of_net_moment_muB": 1.0, "is_lower_by_another_search": true}, "structure": {"cell": {"a": 10.274, "c": 13.874}, "sites": [["Li", "3a", 0, 0, 0], ["Li", "3a", 0, 0, 0.4978], ["Li", "9b", 0.0001, 0.4999, 0.4984], ["Li", "9b", 0.1666, 0.8326, 0.3323], ["Ta", "3a", 0, 0, 0.7836], ["Nb", "3a", 0, 0, 0.2802], ["Nb", "9b", 0.0021, 0.5017, 0.281], ["Nb", "9b", 0.1666, 0.8334, 0.1135], ["O", "9b", 0.0222, 0.1717, 0.2171], ["O", "9b", 0.022, 0.3508, 0.7168], ["O", "9b", 0.0225, 0.6721, 0.2174], ["O", "9b", 0.0237, 0.8515, 0.7173], ["O", "9b", 0.1494, 0.4777, 0.217], ["O", "9b", 0.1497, 0.6719, 0.7173], ["O", "9b", 0.1616, 0.0185, 0.8834], ["O", "9b", 0.1615, 0.1445, 0.3839]], "relaxed_in": "r²SCAN", "starting_structure": "an ordered model of a disordered alloy, made by putting other elements into a structure from the Materials Project or the Crystallography Open Database and relaxing it with the learned potential PET-OMat"}, "ground_state": {"method": "r²SCAN", "program": "our DFT code", "energy_above_hull_meV_per_atom": 0, "magnetic_order": "none"}, "notes_on_the_results": {"notes": ["Of the sites that DFT relaxed, the cheapest is Nb3.", "Relaxing moves the nearest atoms: 6 O by between 0.96 Å inwards and 0.18 Å outwards. That counts only the distance from the site, and the whole move is up to 1.83 Å. The distances that shorten by 0.4 Å or more, to under 3.6 Å, are 2 O–O from 2.88 to 1.35 Å, 1 Nb–O from 4.65 to 3.26 Å, 1 Nb–O from 3.84 to 3.36 Å, 1 Li–O from 3.46 to 2.97 Å, 1 Li–O from 4.60 to 3.00 Å, 1 Li–O from 4.69 to 3.20 Å and 7 more, which may include new bonds.", "The crystal's gap in r²SCAN is 4.01 eV, and the vacancy leaves 1.0 electrons in it, about 0.5 eV above the valence band, and 1.0 empty states in it, about 2.2 eV above the valence band.", "A learned potential (PET-OMat) gave DFT its first guesses. It also pushed the atoms around this vacancy to look for other minima, and found 12 low ones, of which DFT took the three lowest. One of those led DFT to the form that counts. Such a search can miss a still lower one. 18 further starting structures for DFT had a new bond or two between the vacancy's anions. Those gave no clearly lower form. Also relaxed: Nb1 from a pushed guess, 0.02 eV higher (its largest move is O's 1.83 Å, its shortest new contact is O–O at 1.33 Å and its highest filled level lies about 0.5 eV above the valence band); Nb2 from a pushed guess, 0.19 eV higher (its largest move is O's 1.85 Å, its shortest new contact is O–O at 1.32 Å and its highest filled level lies about 0.4 eV above the valence band); Nb2 from another pushed guess, 0.22 eV higher (its largest move is O's 1.82 Å, its shortest new contact is O–O at 1.34 Å and its highest filled level lies about 0.5 eV above the valence band); Nb1 from a starting structure with bonded anions, 0.71 eV higher; Nb3 from a starting structure with bonded anions, 0.72 eV higher; Nb2 from a starting structure with bonded anions, 1.00 eV higher; Nb3 from a starting structure with bonded anions, 1.16 eV higher; Nb1 from a starting structure with bonded anions, 1.18 eV higher; Nb2 from a starting structure with bonded anions, 1.36 eV higher; Nb2 from a starting structure with bonded anions, 1.42 eV higher; Nb2 from a starting structure with bonded anions, 1.46 eV higher; Nb3 from the undistorted crystal, 2.36 eV higher; and 8 more.", "Our separate study of its charges, by VASP in the same functional, gave the neutral vacancy 13.40 eV against its element. So a lower form may have been missed here, though that study's supercell and single k-point may account for a few tenths of an eV."]}, "run_times": {"this_property": ["The learned potential PET-OMat, relaxations of a supercell with a vacancy (79 atoms, 3 defect positions): 5.2 min on 16 vCPUs (AMD EPYC).", "Our DFT code, r²SCAN relaxation in a fixed cell, 61 runs (2×2×2 k-mesh): from 32 s (80 atoms, 6 steps) to 2.6 min (79 atoms, spin-polarised, 17 steps) on 16 vCPUs (AMD EPYC), summing to 87 min.", "Our DFT code, r²SCAN single point, 66 runs: from 12 s (40 atoms, 50 k-points) to 99 s (79 atoms, 25 k-points, spin-polarised) on 16 vCPUs (AMD EPYC), summing to 42 min.", "Our DFT code, r²SCAN single point (40 atoms, 16 k-points): 16 s on 4 vCPUs (AMD EPYC).", "Together these used 36 vCPU-hours.", "Its runs, timed or not, include those on the perfect crystal, but not any shared ones behind its element's energy."]}}